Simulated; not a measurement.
{"material": "amorphous SiO₂/largely crystalline HfO₂ with an oxide layer of 75% Sc and 25% Ta", "family": "dipole layers between amorphous silica and largely crystalline hafnia", "design": {"dopant": "Ta", "codopant": "Sc", "share": 75}, "added_cations_1e14_per_cm2": {"Sc": 5.44, "Ta": 1.81}, "method": "Learned potentials made this structure. NEP89 quenched the two films, and PET-MAD relaxed them, and then, with every mass set to 25 u, melted the middle of the stack at 5000 K, held it at 3200 K for 4.5 ps, cooled it to 1400 K in 9 ps and then to 100 K, and relaxed it. r²SCAN at 500 eV (PAW, Γ point, dipole correction) then relaxed it for up to 12 steps, towards 0.12 eV/Å. Atoms tagged 0 stayed where the potentials put them, and those tagged 2 moved as one body. The undoped stacks' and crystalline oxides' values were calculated beforehand in the DFT code, with the same PAW files. A threshold shift is the vacuum step of a blank, which is the same stack with a layer of HfO₂, less this stack's.", "check_against_measurements": "This method missed its check: for six elements, differences between mean shifts were 0.32 V off, where 0.25 was allowed and predicting no change gives 0.44. That supports a large change's direction, and not its size. The other quantities are unchecked. Measured with Sc alone, in other stacks: −0.05 V for a whole film of its oxide, with fixed charge taken out (Adachi et al., ECS Transactions 11(4), 157, 2007).", "limits": "There is no silicon channel, gate metal or fixed charge, and the layer was put at the interface by hand. The potentials have no explicit long-range electrostatics. PET-MAD's energies favour large dipoles more than r²SCAN's do, so it probably exaggerates differences between layers. The slab's free faces can set its gap. The melt's height is fixed by an assumed volume for each oxide, which the added thickness mostly repeats.", "note": "This is one small glass. Its step scatters from glass to glass by 0.6 to 1.2 V, depending on the layer, so only the mean of many is a prediction. A state's shares are as the DFT code divides it among the atoms, and another division would give other shares.", "zero_of_the_shifts": "The blank only adds HfO₂ to HfO₂, which should shift nothing, yet its vacuum step lies 0.26 ± 0.05 V from that of the stack with no layer, for an unknown cause. So the zero of these shifts is unsure by about that much, and those from the blank were mostly more negative than the measured ones. This layer's mean shift is negative from the blank and positive from the stack with no layer, so the calculation doesn't show which way it moves a threshold.", "threshold_shift_of_all_cells_V": {"mean": -0.131, "standard_error": 0.081, "cells": 126, "mean_from_the_stack_with_no_layer": 0.129}, "r2SCAN": {"vacuum_step_hafnia_less_silica_eV": -1.727, "slab_gap_eV": 4.301, "highest_filled_state_shares": {"Si": 0.02, "O": 0.95, "Hf": 0.0, "Ta": 0.0, "Sc": 0.03}, "lowest_empty_state_shares": {"Si": 0.0, "O": 0.4, "Hf": 0.56, "Ta": 0.01, "Sc": 0.02}, "threshold_shift_V": 0.766, "largest_force_left_eV_per_angstrom": 0.09, "dopants": {"Sc": {"effective_coordination_number": 4.87, "oxygen_bond_angstrom": 2.077, "share_of_its_oxygens_on_Si": 0.38, "share_of_its_oxygens_on_Hf": 0.43}, "Ta": {"effective_coordination_number": 4.36, "oxygen_bond_angstrom": 1.896, "share_of_its_oxygens_on_Si": 0.33, "share_of_its_oxygens_on_Hf": 0.56}}, "Si_O_Si_bridges": 42, "oxygens_on_one_Si": 12, "O_O_bonds": 0}, "structure_from_the_learned_potentials": {"cell_angstrom": [10.5, 10.5, 29.0], "elements": "Si O Si O O Si Si O Si O O O O Si O Si O O O O Si O Si O O Si Si Si O O O O Si O O Si O O O Si O O O Si O Si O O O O O O O Si Si O O O O O O O Si Si Si O Si O O Si O O Hf Hf Hf Hf Hf O O O Hf Hf O Hf Hf O O O O O O Hf O O O O O O Hf Hf O Hf O O O O O O Hf O O O Hf O Hf O Hf Hf O O O O O Hf O Hf O O O O O Hf Hf O Hf Hf O O O O O O O O Ta O O O O Sc Sc O Sc O O O Sc O O O O O Ta Sc Sc O", "tags": "1111001010010000000001011110000101010010101000101011001100011111111100112221222221112211211212121111121211121212221211212212121212211221211121221111111111111111111111", "positions_angstrom": [[7.134, 4.794, 9.109], [4.234, 0.8, 12.313], [0.63, 1.951, 11.084], [0.95, 0.876, 9.913], [0.617, 8.298, 5.797], [5.634, 7.336, 8.478], [5.696, 4.297, 11.497], [6.863, 6.361, 8.927], [0.048, 8.94, 12.124], [8.092, 10.269, 7.873], [0.619, 5.64, 5.933], [4.836, 7.88, 9.753], [3.835, 1.949, 5.307], [0.667, 4.243, 6.763], [4.625, 6.351, 7.652], [8.202, 0.136, 6.279], [4.425, 3.103, 7.548], [7.179, 9.641, 5.467], [0.771, 4.534, 8.361], [8.822, 2.155, 8.508], [4.677, 1.736, 8.387], [5.85, 4.166, 9.871], [8.435, 2.931, 7.141], [2.601, 6.372, 10.017], [4.387, 3.307, 11.898], [9.912, 6.153, 13.482], [3.582, 1.984, 11.369], [1.352, 7.004, 6.393], [7.817, 1.752, 6.156], [5.42, 7.312, 5.306], [9.778, 3.491, 6.441], [0.106, 8.973, 10.471], [3.579, 0.453, 5.95], [6.837, 3.456, 12.242], [2.006, 3.444, 6.33], [3.339, 7.812, 10.381], [9.753, 10.49, 5.799], [1.272, 7.04, 8.026], [3.573, 8.017, 11.989], [5.799, 8.831, 5.872], [2.552, 9.119, 9.76], [2.869, 7.014, 5.844], [0.173, 3.4, 10.584], [7.788, 0.97, 8.922], [6.238, 1.427, 8.711], [0.658, 9.84, 6.295], [8.392, 4.603, 10.084], [2.009, 0.063, 5.74], [0.071, 5.995, 10.288], [0.725, 9.852, 7.904], [7.975, 0.638, 10.524], [9.101, 9.622, 12.463], [3.978, 0.544, 7.528], [3.627, 3.347, 6.153], [0.733, 2.54, 16.239], [2.056, 2.148, 11.824], [5.976, 8.555, 7.465], [4.214, 4.76, 5.554], [7.401, 4.099, 7.664], [10.394, 7.43, 12.662], [1.37, 9.608, 12.775], [3.862, 1.786, 9.799], [9.78, 4.705, 10.871], [1.236, 5.93, 9.19], [8.604, 0.61, 12.067], [3.601, 5.182, 16.852], [1.092, 9.807, 9.486], [9.617, 4.933, 12.463], [4.566, 9.791, 5.389], [4.319, 6.324, 6.049], [9.959, 1.498, 12.085], [0.483, 5.808, 14.622], [6.816, 4.358, 22.163], [9.403, 2.605, 23.261], [4.152, 9.607, 23.254], [2.365, 4.152, 18.213], [9.405, 9.605, 23.259], [8.256, 0.858, 23.687], [5.406, 6.106, 21.678], [2.685, 6.107, 21.874], [1.569, 4.358, 22.165], [5.219, 5.971, 19.595], [6.585, 4.406, 20.074], [10.267, 2.502, 19.653], [9.402, 6.104, 23.261], [5.447, 4.361, 23.638], [9.362, 7.79, 19.721], [1.317, 4.294, 20.022], [0.196, 7.86, 23.627], [1.632, 3.914, 16.055], [4.287, 0.536, 15.84], [1.569, 7.858, 22.158], [1.475, 9.657, 18.045], [8.255, 4.358, 23.689], [3.976, 7.59, 19.488], [0.196, 4.353, 23.635], [7.28, 0.688, 16.323], [1.182, 0.924, 20.06], [2.433, 7.914, 18.104], [3.01, 0.599, 17.317], [6.459, 0.952, 19.97], [6.818, 7.853, 22.159], [5.855, 2.796, 14.904], [2.682, 2.61, 21.877], [3.23, 5.742, 14.031], [7.579, 4.236, 16.243], [3.98, 4.378, 19.555], [0.158, 2.6, 21.679], [4.948, 2.455, 19.517], [7.937, 6.104, 21.867], [6.557, 7.743, 19.962], [5.403, 2.616, 21.678], [6.819, 0.858, 22.159], [2.682, 9.608, 21.866], [0.052, 9.709, 19.553], [5.445, 0.859, 23.626], [7.755, 0.759, 18.333], [5.022, 9.435, 19.533], [8.256, 7.851, 23.687], [9.198, 0.78, 19.878], [7.931, 2.61, 21.873], [3.006, 7.862, 23.684], [9.032, 9.638, 18.058], [4.153, 2.609, 23.264], [1.34, 7.873, 19.973], [1.566, 0.858, 22.16], [6.437, 9.581, 18.168], [3.006, 0.856, 23.685], [8.699, 6.176, 17.676], [0.154, 9.609, 21.674], [5.446, 7.858, 23.63], [7.877, 7.999, 18.351], [7.76, 4.315, 18.376], [3.005, 4.361, 23.695], [4.154, 6.108, 23.263], [10.484, 6.112, 19.586], [5.405, 9.604, 21.671], [4.786, 8.735, 14.319], [7.187, 7.967, 16.349], [6.179, 5.756, 17.839], [0.161, 6.103, 21.68], [3.971, 0.633, 19.366], [0.196, 0.853, 23.633], [7.928, 9.605, 21.877], [7.468, 6.174, 15.814], [7.613, 1.115, 13.27], [4.016, 9.196, 17.595], [8.708, 2.537, 18.171], [9.823, 2.515, 15.528], [5.594, 9.63, 16.069], [4.758, 6.843, 13.439], [1.344, 6.044, 18.051], [5.817, 2.053, 13.129], [6.139, 2.891, 17.984], [8.528, 6.421, 14.311], [9.309, 4.459, 19.703], [5.334, 4.035, 16.356], [3.556, 2.536, 17.848], [2.288, 7.541, 16.103], [5.816, 5.852, 15.059], [0.786, 2.74, 17.925], [5.506, 5.794, 11.984], [2.18, 5.783, 15.497], [7.901, 2.207, 15.277], [3.313, 9.65, 13.198], [1.612, 1.222, 16.029]]}, "structure_after_r2SCAN": {"cell_angstrom": [10.5, 10.5, 29.0], "elements": "Si O Si O O Si Si O Si O O O O Si O Si O O O O Si O Si O O Si Si Si O O O O Si O O Si O O O Si O O O Si O Si O O O O O O O Si Si O O O O O O O Si Si Si O Si O O Si O O Hf Hf Hf Hf Hf O O O Hf Hf O Hf Hf O O O O O O Hf O O O O O O Hf Hf O Hf O O O O O O Hf O O O Hf O Hf O Hf Hf O O O O O Hf O Hf O O O O O Hf Hf O Hf Hf O O O O O O O O Ta O O O O Sc Sc O Sc O O O Sc O O O O O Ta Sc Sc O", "tags": "1111001010010000000001011110000101010010101000101011001100011111111100112221222221112211211212121111121211121212221211212212121212211221211121221111111111111111111111", "positions_angstrom": [[7.113, 4.789, 9.092], [4.118, 0.669, 12.215], [0.572, 1.884, 11.073], [0.908, 0.77, 9.957], [0.617, 8.298, 5.797], [5.634, 7.336, 8.478], [5.656, 4.191, 11.424], [6.863, 6.361, 8.927], [0.038, 8.801, 12.12], [8.092, 10.269, 7.873], [0.619, 5.64, 5.933], [4.841, 7.874, 9.76], [3.835, 1.949, 5.307], [0.667, 4.243, 6.763], [4.625, 6.351, 7.652], [8.202, 0.136, 6.279], [4.425, 3.103, 7.548], [7.179, 9.641, 5.467], [0.771, 4.534, 8.361], [8.822, 2.155, 8.508], [4.677, 1.736, 8.387], [5.839, 4.093, 9.806], [8.435, 2.931, 7.141], [2.627, 6.323, 9.969], [4.358, 3.188, 11.817], [9.699, 6.008, 13.405], [3.486, 1.895, 11.319], [1.352, 7.004, 6.393], [7.817, 1.752, 6.156], [5.42, 7.312, 5.306], [9.778, 3.491, 6.441], [0.152, 8.823, 10.467], [3.579, 0.453, 5.95], [6.789, 3.372, 12.202], [2.006, 3.444, 6.33], [3.325, 7.782, 10.342], [9.753, 10.49, 5.799], [1.272, 7.04, 8.026], [3.431, 7.932, 11.951], [5.799, 8.831, 5.872], [2.565, 9.081, 9.691], [2.869, 7.014, 5.844], [0.108, 3.291, 10.482], [7.788, 0.97, 8.922], [6.238, 1.427, 8.711], [0.658, 9.84, 6.295], [8.371, 4.596, 10.052], [2.009, 0.063, 5.74], [0.094, 5.934, 10.292], [0.725, 9.852, 7.904], [7.966, 0.584, 10.502], [9.094, 9.513, 12.395], [3.978, 0.544, 7.528], [3.627, 3.347, 6.153], [0.446, 2.139, 15.862], [1.987, 2.138, 11.813], [5.976, 8.555, 7.465], [4.214, 4.76, 5.554], [7.401, 4.099, 7.664], [10.302, 7.308, 12.708], [1.324, 9.486, 12.809], [3.799, 1.746, 9.757], [9.777, 4.626, 10.792], [1.246, 5.916, 9.178], [8.604, 0.499, 12.028], [3.303, 4.787, 16.598], [1.085, 9.724, 9.48], [9.604, 4.776, 12.382], [4.566, 9.791, 5.389], [4.319, 6.324, 6.049], [9.919, 1.433, 12.093], [0.088, 5.581, 14.674], [6.43, 3.869, 21.805], [9.017, 2.115, 22.904], [3.767, 9.118, 22.896], [2.042, 3.693, 17.865], [9.02, 9.115, 22.901], [7.87, 0.369, 23.329], [5.021, 5.616, 21.321], [2.299, 5.618, 21.516], [1.183, 3.868, 21.808], [4.856, 5.483, 19.246], [6.219, 3.918, 19.726], [9.938, 2.034, 19.281], [9.016, 5.614, 22.903], [5.061, 3.871, 23.28], [9.01, 7.326, 19.468], [0.955, 3.825, 19.654], [-0.189, 7.37, 23.27], [1.422, 3.451, 15.663], [3.766, -0.094, 15.314], [1.184, 7.369, 21.8], [1.151, 9.192, 17.684], [7.869, 3.868, 23.332], [3.628, 7.104, 19.136], [-0.19, 3.864, 23.278], [6.913, 0.195, 16.061], [0.842, 0.452, 19.684], [2.119, 7.453, 17.755], [2.638, 0.121, 16.943], [6.109, 0.509, 19.638], [6.432, 7.363, 21.802], [5.577, 2.337, 14.706], [2.296, 2.12, 21.52], [2.867, 5.38, 13.685], [7.31, 3.844, 15.937], [3.624, 3.883, 19.224], [-0.228, 2.11, 21.322], [4.605, 1.991, 19.158], [7.551, 5.614, 21.51], [6.181, 7.235, 19.64], [5.018, 2.126, 21.32], [6.434, 0.368, 21.802], [2.296, 9.119, 21.508], [-0.28, 9.223, 19.2], [5.06, 0.37, 23.269], [7.432, 0.258, 18.053], [4.651, 8.967, 19.203], [7.87, 7.361, 23.329], [8.866, 0.314, 19.55], [7.546, 2.12, 21.515], [2.62, 7.372, 23.327], [8.71, 9.14, 17.742], [3.767, 2.12, 22.906], [0.978, 7.394, 19.6], [1.181, 0.368, 21.802], [6.13, 9.106, 17.921], [2.62, 0.367, 23.328], [8.423, 5.715, 17.452], [-0.231, 9.119, 21.316], [5.061, 7.369, 23.273], [7.544, 7.512, 18.096], [7.433, 3.844, 18.06], [2.62, 3.872, 23.337], [3.769, 5.619, 22.906], [10.107, 5.634, 19.195], [5.019, 9.114, 21.313], [4.777, 8.363, 14.127], [6.845, 7.509, 16.124], [5.883, 5.293, 17.521], [-0.224, 5.614, 21.323], [3.631, 0.177, 19.01], [-0.19, 0.363, 23.276], [7.543, 9.116, 21.52], [7.152, 5.758, 15.499], [7.538, 0.928, 13.184], [3.712, 8.773, 17.288], [8.363, 2.045, 17.771], [9.543, 2.183, 15.157], [5.374, 9.211, 15.811], [4.436, 6.597, 13.225], [1.015, 5.589, 17.674], [5.769, 1.839, 12.87], [5.798, 2.46, 17.633], [8.197, 6.205, 14.029], [8.959, 3.949, 19.39], [5.011, 3.646, 16.046], [3.217, 2.054, 17.46], [2.135, 7.148, 15.767], [5.498, 5.413, 14.783], [0.444, 2.342, 17.545], [5.414, 5.694, 11.85], [1.905, 5.382, 15.201], [7.626, 1.822, 15.171], [3.245, 9.587, 13.332], [1.237, 0.761, 15.698]]}, "run_times": ["melt and quench of 2 cells with the learned potential PET-MAD, 64 runs (166 atoms): 2,144 to 5,477 s each on 4 vCPUs (AMD EPYC, Intel Xeon).", "r²SCAN relaxation, 127 runs (166 atoms): 121 to 1,001 s each on 16 vCPUs (AMD EPYC, Intel Xeon).", "HSE06 single point, 4 runs (166 atoms): 422 to 528 s each on 16 vCPUs (AMD EPYC)."]}